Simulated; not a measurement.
{"formula": "Nd2Be2SiO7", "space_group": "P-42_1m", "property": "second-order optical susceptibility", "method": {"name": "r²SCAN perturbation theory to third order, for the electrons at low frequency with the ions held", "program": "Our DFT code, with our own scripts for the figures over directions", "known_error": "In our tests on 17 crystals with gaps over 1.5 eV in r²SCAN, a main entry was typically 15% from the one measured with infrared light and at worst 3 times it, in NaNO₂, and small entries were far rougher."}, "notes": ["The response has local fields but no excitons, and keeps r²SCAN's own gap, which is about 5.6 eV on its k-mesh, though a mesh can miss the band edges.", "d is half of χ⁽²⁾, in Voigt's notation with x, y and z along a, b and c. Symmetry, and Kleinman's at low frequency, gives the entries that aren't listed, and all change sign in the inverted crystal.", "A powder's d is Kurtz and Perry's root mean square over orientations, which ignores phase matching. The largest d is a size, without its sign.", "The tests that give the known error had no compound of Nd.", "The remaining notes are on the crystal's structure and ground state.", "Nd is calculated as trivalent, with its 4f electrons held in the core, so their moment and levels are left out. Its PAW file is pslibrary's, regenerated with an added f projector that was set by agreement with VASP.", "The gap in r²SCAN is usually too narrow, but the 4f levels that are left out, above all Pr's and Tb's, can really lie inside a wide gap, and make the real one narrower still."], "values": {"powder_d_pm_per_V": 0.46, "largest_d_with_pump_and_harmonic_polarised_alike_pm_per_V": 0.63, "light_polarised_for_that_d": "at θ = 55° from z and φ = 45° from x", "d_pm_per_V": {"d14": 0.55}, "refractive_indices_for_light_polarised": {"across c": 1.881, "along c": 1.841}, "miller_ratio_pm_per_V": 0.03}, "structure": {"cell": {"a": 7.471, "c": 4.872}, "sites": [["Nd", "4e", 0.1604, 0.6604, 0.494], ["Be", "4e", 0.365, 0.865, 0.0359], ["Si", "2a", 0, 0, 0], ["O", "2c", 0, 0.5, 0.8312], ["O", "4e", 0.3592, 0.8592, 0.7128], ["O", "8f", 0.0766, 0.1641, 0.8103]], "relaxed_in": "r²SCAN", "starting_structure": "a measured one from the Crystallography Open Database"}, "ground_state": {"method": "r²SCAN", "program": "our DFT code", "energy_above_hull_meV_per_atom": 0, "magnetic_order_without_4f_moments": "none"}, "notes_on_the_results": {"notes": ["Miller's ratio is the powder's d over the cube of the mean linear susceptibility. The run bounds its own numerical error at 0.01 pm/V in an entry of d."]}, "run_times": {"this_property": ["Our DFT code, r²SCAN DFPT Raman tensors and χ⁽²⁾ with their ground state (24 atoms, 36 k-points, 96-point k-mesh for the field's response in a reduced basis): 12 min on 16 vCPUs (Intel Xeon)."]}}